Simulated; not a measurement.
{"formula": "Na3Li2I3Br2", "space_group": "I4/mmm", "property": "Bader charges", "method": {"name": "r²SCAN+rVV10, with Bader's analysis of the density", "program": "our DFT code", "known_error": "In our tests on over 100 crystals, our DFT code's and VASP's mean charges of an element differed by 0.01 e in the median, and by about 0.3 e at most, in perchlorates, where our DFT code's match a calculation with all the electrons."}, "notes": ["A Bader charge is not an oxidation state: in a salt it's usually smaller, and in an alloy it also counts how the atoms share the space.", "Our own script averages the atoms' charges, and gives any maximum of the density on a bond between two like atoms of a non-metal or metalloid to those atoms.", "The values leave out spin–orbit coupling.", "The remaining notes are on the crystal's structure and ground state.", "The gap of a halide in r²SCAN+rVV10 is typically 25 to 35% too narrow, by our tests.", "With spin–orbit coupling a gap in r²SCAN+rVV10 is usually too narrow, so it needn't be nearer the real one than the gap without."], "structure": {"cell": {"a": 4.538, "c": 28.734}, "sites": [["Na", "2a", 0, 0, 0], ["Na", "4e", 0, 0, 0.392], ["Li", "4d", 0, 0.5, 0.25], ["I", "2b", 0, 0, 0.5], ["I", "4e", 0, 0, 0.1137], ["Br", "4e", 0, 0, 0.2884]], "relaxed_in": "r²SCAN+rVV10", "starting_structure": "a calculated one from the Alexandria database"}, "values": {"mean_charges_e": {"Na": 0.87, "Li": 0.9, "I": -0.86, "Br": -0.91}, "mean_basin_volumes_Å3": {"Na": 10.2, "Li": 3.9, "I": 57.0, "Br": 43.4}}, "ground_state": {"method": "r²SCAN+rVV10", "program": "our DFT code", "energy_above_hull_meV_per_atom": 37, "magnetic_order": "none"}, "run_times": {"this_property": ["Our DFT code, r²SCAN+rVV10 single point with Bader charges (10 atoms, 128 k-points): 38 s on 4 vCPUs (Intel Xeon)."]}}